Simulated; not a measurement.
{"formula": "Na3MnPu2S6", "space_group": "C2/m", "property": "band gap", "method": {"name": "HSE06, without phonons or spin–orbit coupling", "program": "The DFT code, with its own PAW data", "known_error": "We have no test on such magnets, and in our tests on four magnetic dioxides of actinides HSE06 missed the measured gap by 0.3 eV on average."}, "notes": ["HSE06 can hold up moments and open a false gap in a compound that is really a metal, as many with one d electron or a mixed valence are.", "HSE06 with spin–orbit coupling isn't set up here for magnets.", "Spin–orbit coupling, which is left out, splits a partly filled f shell, and may change this gap markedly.", "The remaining notes are on the crystal's structure and ground state.", "A partly filled 5f shell has several states in r²SCAN, and a calculation can end in one that is up to 0.1 eV per atom above the lowest, with another gap and another ranking of the magnetic orders.", "Without a U, r²SCAN can turn an insulating sulfide or selenide with moments into a metal, as r²SCAN did GaV₄S₈ in our tests, though most such metals had no gap in HSE06 either.", "r²SCAN can give a metal moments that are too large, or that the real one lacks, and can choose the wrong order."], "caution": "The crystal's structure or ground state is in some doubt; see the notes after the results.", "structure": {"cell": {"a": 6.812, "b": 11.871, "c": 6.985, "beta": 109.21}, "sites": [["Na", "2a", 0, 0, 0], ["Na", "4g", 0, 0.3345, 0], ["Mn", "2d", 0, 0.5, 0.5], ["Pu", "4h", 0, 0.167, 0.5], ["S", "4i", 0.2482, 0, 0.7241], ["S", "8j", 0.2368, 0.3381, 0.7256]], "relaxed_in": "r²SCAN", "starting_structure": "a calculated one from the Alexandria database"}, "values": {"band_gap_eV": 0.91, "gap_type": null, "least_direct_gap_eV": null, "band_gap_with_spin_orbit_eV": null}, "ground_state": {"method": "r²SCAN", "program": "dft", "energy_above_hull_meV_per_atom": 12, "band_gap_eV": 0.0, "band_gap_with_spin_orbit_eV": 0.0, "magnetic_order": "ferromagnetic", "kind_of_order_is_decided_in_this_method": false}, "notes_on_the_results": {"notes": ["By itself the majority spin has a gap of 0.91 eV, and the minority spin one of 3.95.", "The band edges were sought over the whole zone, but the least direct gap wasn't.", "HSE06's state is the lowest that the DFT code found in a search among other orbitals, spin states and valences, in the ground state's cell and magnetic order.", "It lies 5.2 meV per atom below the state that HSE06 reaches without a search, which over the whole zone has no gap, or one under 0.05 eV.", "Atoms of Pu whose moments are alike in size in r²SCAN, at about 4.43 μB, have from 4.37 to 4.79 μB in it.", "Its electrons have less symmetry than the structure, which wasn't relaxed in that state.", "A distortion would probably widen the gap.", "The search can miss a lower state, and doesn't try orders of the charges or orbitals that need a larger cell.", "The gap is from a k-mesh of 64 points, and changes by under 1% on one of 216.", "The structure was relaxed as a metal's, since r²SCAN leaves it no gap.", "The remaining notes are on the crystal's structure and ground state.", "The ground state's moments on plutonium are the spins alone, without the orbital moments that spin–orbit coupling brings. The real moments on plutonium, and their order, may be quite different, or they may vanish.", "The magnetic order is undecided, since the lowest states are too close to rank with confidence.", "A distortion to a lower symmetry strains the crystal by up to 0.7% and shifts atoms by up to 0.02 Å, which is averaged out in the structure that is given.", "The ground state's Fermi level lies less than 0.1 eV above a gap of about 0.4 eV, with 1 electron between them for every 12 atoms. r²SCAN puts the filled 5f levels of plutonium too high and the empty ones too low, which can close a gap, and then makes its magnetic order unreliable."]}, "run_times": {"this_property": ["HSE06 single point (12 atoms, 4×4×4 k-mesh, spin-polarised): 3.6 min on 16 vCPUs (Intel Xeon).", "HSE06 search for a lower state of the electrons (12 atoms, 4×4×4 k-mesh, spin-polarised): 32 min on 16 vCPUs (Intel Xeon).", "HSE06 single point with a search for the band edges (12 atoms, 4×4×4 k-mesh, spin-polarised): 95 s on 16 vCPUs (Intel Xeon).", "HSE06 single point with a search for the band edges, on a denser k-mesh (12 atoms, 6×6×6 k-mesh, spin-polarised): 5.0 min on 16 vCPUs (Intel Xeon).", "HSE06 single point, repeated for the band edges of the state without a search (12 atoms, 4×4×4 k-mesh, spin-polarised): 70 s on 16 vCPUs (Intel Xeon).", "HSE06 single point for the band edges of the state without a search (12 atoms, 4×4×4 k-mesh, spin-polarised): 25 s on 16 vCPUs (Intel Xeon).", "Together these used 12 vCPU-hours."]}}